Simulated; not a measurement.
{"formula": "Bi3Se4Br", "space_group": "C2/m", "property": "refractive index and optical absorption", "method": {"name": "r²SCAN+rVV10 by independent particles, moved to HSE06's gap, without excitons, local fields, phonons or spin–orbit coupling", "program": "dft", "known_error": "In our tests on 54 crystals with direct gaps over 1.2 eV, it missed the refractive index measured below the gap by 3% on average, while Abbe numbers were about a quarter too high, and absorption near the edge was often only half the measured."}, "notes": ["If p, d or f levels of Bi form a band edge, spin–orbit coupling mixes them, which can brighten a weak or forbidden transition, though not one that parity forbids, and can shrink the spread between polarisations.", "The onsets share the error of HSE06's gap. In our tests on 56 compounds of Tl, Pb or Bi, HSE06 without spin–orbit coupling missed the measured gap by 0.5 eV on average, and was usually too wide.", "Coordinates of k are in the reciprocal axes of the conventional cell.", "The remaining notes are on the crystal's structure and ground state.", "Without spin–orbit coupling, the gap in r²SCAN+rVV10 of a compound of Pb, Bi or Po can be far wider than the real one, as it is in PbTe and Bi₂Te₃.", "With spin–orbit coupling a gap in r²SCAN+rVV10 is usually too narrow, so it needn't be nearer the real one than the gap without."], "caution": "Some of these results are doubtful; see the notes after them.", "values": {"refractive_index_at_long_wavelengths": 3.44, "electronic_permittivity": 11.8, "refractive_index_at_589_nm": 4.32, "refractive_index_at_589_nm_by_polarisation": {"at 57° from a": 3.72, "at 32° from c": 4.55, "along b": 4.63}, "birefringence_at_long_wavelengths": 0.407, "birefringence_at_589_nm": 0.904, "abbe_number": null, "onset_of_direct_absorption_at_1_per_μm_eV": 1.75, "onset_above_band_gap_eV": 0.19, "onset_of_direct_absorption_at_10_per_μm_eV": 2.35, "direct_absorption_at_589_nm_per_μm": 3.4, "efficiency_of_an_ideal_solar_cell_0.5_μm_thick_by_direct_absorption_percent": 24.8}, "structure": {"cell": {"a": 20.664, "b": 4.077, "c": 12.048, "beta": 114.8}, "sites": [["Bi", "4i", 0.09, 0, 0.4664], ["Bi", "4i", 0.1489, 0, 0.9116], ["Bi", "4i", 0.3271, 0, 0.7624], ["Se", "4i", 0.0755, 0, 0.2284], ["Se", "4i", 0.2538, 0, 0.1424], ["Se", "4i", 0.3111, 0, 0.4765], ["Se", "4i", 0.4168, 0, 0.0095], ["Br", "4i", 0.4558, 0, 0.3337]], "relaxed_in": "r²SCAN+rVV10", "starting_structure": "a calculated one from the Materials Project"}, "ground_state": {"method": "r²SCAN+rVV10", "program": "dft", "energy_above_hull_meV_per_atom": 4, "magnetic_order": "none"}, "notes_on_the_results": {"notes": ["Every transition is moved up by 0.28 eV, which makes the least direct gap 1.60 eV, as in HSE06. The band gap in HSE06 is 1.57 eV, and without phonons nothing is absorbed between the two.", "The transition across r²SCAN+rVV10's least direct gap, at a point near k = (0.42, 0, 0.02), is weak: its Kane energy 2|p|²/m is 0.38 eV, as a mean over polarisations. The first transition at that point whose mean Kane energy is 1 eV or more lies 0.76 eV higher.", "Some polarisation reaches 1 per μm at 1.61 eV, and at 2.04 eV all of them do, a spread of 0.43 eV. The first polarisation lies at 35° from a and the last along b, 90° apart.", "Up to 9 eV, the mean ε₂, smoothed, has a peak of 25 at 3.3 eV.", "Light of 589 nm lies above the direct gap, so the index there is the real part of a complex one, which we haven't tested and which can change fast with the wavelength. The mean index rises by 0.8947 from 656 to 486 nm, for an Abbe number of 3.7, which doesn't count, since the crystal absorbs at or near those wavelengths.", "Sunlight (AM1.5G) offers 26.6 mA/cm² above the band gap of 1.57 eV, of which a film 500 nm thick on a mirror, with no reflection at its front, absorbs 21.3. With only the radiative loss of a perfect absorber with that gap, a film's efficiency would be 24.8%.", "Spin–orbit coupling, which is left out, narrows the least direct gap by 0.56 eV, and may move the onsets by as much. The absorption at 589 nm could then be much stronger. A solar cell's efficiency could be far from this one."]}, "run_times": {"this_property": ["HSE06 single point with band energies (16 atoms, 48 k-points, bands at 6 k-points): 61 s on 32 vCPUs (AMD EPYC).", "r²SCAN+rVV10 single point with independent-particle optics, 2 runs (16 atoms, 40 k-points): 1.7 min (1 k-point for the optics, 26 empty bands) and 28 min (82 empty bands) on 4 vCPUs.", "Together these used 2.5 vCPU-hours."]}}